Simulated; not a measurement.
{"material": "amorphous SiO₂/largely crystalline HfO₂ with an oxide layer of 50% Ga and 50% Sn", "family": "dipole layers between amorphous silica and largely crystalline hafnia", "design": {"dopant": "Sn", "codopant": "Ga", "share": 50}, "added_cations_1e14_per_cm2": {"Ga": 3.63, "Sn": 3.63}, "method": "Learned potentials made this structure. NEP89 quenched the two films, and PET-MAD relaxed them, and then, with every mass set to 25 u, melted the middle of the stack at 5000 K, held it at 3200 K for 4.5 ps, cooled it to 1400 K in 9 ps and then to 100 K, and relaxed it. r²SCAN at 500 eV (PAW, Γ point, dipole correction) then relaxed it for up to 12 steps, towards 0.12 eV/Å. Atoms tagged 0 stayed where the potentials put them, and those tagged 2 moved as one body. The undoped stacks' and crystalline oxides' values were calculated beforehand in the DFT code, with the same PAW files. A threshold shift is the vacuum step of a blank, which is the same stack with a layer of HfO₂, less this stack's.", "check_against_measurements": "This method missed its check: for six elements, differences between mean shifts were 0.32 V off, where 0.25 was allowed and predicting no change gives 0.44. That supports a large change's direction, and not its size. The other quantities are unchecked. No measured shift was compared for Ga. No measured shift was compared for Sn.", "limits": "There is no silicon channel, gate metal or fixed charge, and the layer was put at the interface by hand. The potentials have no explicit long-range electrostatics. PET-MAD's energies favour large dipoles more than r²SCAN's do, so it probably exaggerates differences between layers. The slab's free faces can set its gap. The melt's height is fixed by an assumed volume for each oxide, which the added thickness mostly repeats.", "note": "This is one small glass. Its step scatters from glass to glass by 0.6 to 1.2 V, depending on the layer, so only the mean of many is a prediction. A state's shares are as the DFT code divides it among the atoms, and another division would give other shares.", "zero_of_the_shifts": "The blank only adds HfO₂ to HfO₂, which should shift nothing, yet its vacuum step lies 0.26 ± 0.05 V from that of the stack with no layer, for an unknown cause. So the zero of these shifts is unsure by about that much, and those from the blank were mostly more negative than the measured ones.", "threshold_shift_of_all_cells_V": {"mean": 0.035, "standard_error": 0.071, "cells": 122, "mean_from_the_stack_with_no_layer": 0.296}, "left_out_of_the_mean_because": "the gap was under 0.2 eV", "r2SCAN": {"vacuum_step_hafnia_less_silica_eV": -1.333, "slab_gap_eV": 0.033, "highest_filled_state_shares": {"O": 0.86, "Si": 0.0, "Hf": 0.02, "Ga": 0.01, "Sn": 0.11}, "lowest_empty_state_shares": {"O": 0.65, "Si": 0.0, "Hf": 0.02, "Ga": 0.01, "Sn": 0.32}, "threshold_shift_V": 0.162, "largest_force_left_eV_per_angstrom": 0.104, "dopants": {"Ga": {"effective_coordination_number": 4.09, "oxygen_bond_angstrom": 1.867, "share_of_its_oxygens_on_Si": 0.33, "share_of_its_oxygens_on_Hf": 0.47}, "Sn": {"effective_coordination_number": 4.37, "oxygen_bond_angstrom": 2.018, "share_of_its_oxygens_on_Si": 0.19, "share_of_its_oxygens_on_Hf": 0.56}}, "Si_O_Si_bridges": 45, "oxygens_on_one_Si": 6, "O_O_bonds": 0}, "structure_from_the_learned_potentials": {"cell_angstrom": [10.5, 10.5, 29.0], "elements": "O O O O O Si Si O O O O O O O Si O O Si O O O Si Si Si Si O O Si O O O Si O Si O O O O O O O Si O O O Si O Si O O Si Si O O Si O Si O O Si Si O O O Si O Si O O Si O Si Hf Hf Hf Hf Hf O O O O Hf O O Hf O Hf Hf Hf O O O O Hf O Hf O O O O O O O O O O O O O O O Hf Hf O Hf O Hf O O O Hf O Hf O O O O Hf O Hf O Hf Hf Hf O O O O O O O O O Hf O O O Ga Ga O O Sn O Sn O O Sn O Ga O Sn O O O O Ga", "tags": "1110111100111110000111101000101100000110110110000100000100101100011000012121212121222121221112221112222122112112122122121111221111112122122122111111111111111111111111", "positions_angstrom": [[2.982, 8.758, 12.734], [2.359, 7.548, 10.489], [2.376, 4.562, 10.002], [6.349, 4.383, 5.823], [7.082, 8.854, 9.521], [3.197, 7.379, 11.89], [2.748, 3.157, 10.744], [4.767, 7.241, 11.523], [3.03, 7.819, 6.175], [0.044, 4.913, 8.554], [10.317, 0.35, 9.954], [7.914, 3.699, 12.179], [8.352, 9.613, 12.068], [5.816, 4.96, 11.433], [2.639, 10.2, 12.088], [4.617, 9.996, 6.344], [5.6, 1.878, 5.829], [1.66, 4.864, 8.61], [2.139, 3.711, 7.578], [2.561, 6.162, 12.767], [7.441, 7.198, 11.467], [6.436, 3.471, 11.598], [2.473, 8.83, 9.486], [7.954, 4.515, 6.087], [6.077, 6.466, 10.932], [3.749, 8.804, 8.524], [10.024, 2.492, 7.509], [2.183, 3.877, 5.957], [6.448, 2.752, 10.131], [4.959, 3.397, 7.903], [1.092, 0.156, 12.306], [9.402, 3.551, 11.581], [3.728, 3.622, 5.527], [8.817, 10.15, 6.223], [9.662, 0.844, 5.492], [1.021, 2.878, 5.361], [1.15, 9.013, 8.522], [5.589, 2.632, 12.661], [6.213, 6.46, 9.304], [2.187, 6.271, 8.015], [1.474, 2.196, 10.571], [4.601, 1.703, 13.572], [5.723, 0.973, 8.302], [9.518, 8.419, 9.996], [2.762, 10.088, 10.462], [6.803, 7.678, 8.374], [1.872, 5.429, 5.548], [10.202, 9.527, 9.006], [5.679, 7.827, 7.205], [5.547, 0.66, 14.335], [5.149, 3.364, 6.275], [10.038, 2.383, 5.881], [9.385, 9.998, 7.725], [8.171, 4.303, 7.703], [5.798, 0.552, 6.72], [3.936, 2.346, 9.992], [9.48, 3.697, 8.451], [8.848, 3.365, 5.341], [9.906, 2.076, 12.075], [4.233, 8.568, 7.01], [8.109, 8.576, 10.848], [9.204, 3.311, 9.968], [7.244, 10.468, 6.34], [8.555, 5.945, 5.571], [9.135, 7.288, 6.29], [3.072, 3.519, 12.248], [5.274, 2.341, 9.096], [8.223, 7.359, 7.649], [0.26, 7.228, 6.468], [1.817, 6.752, 6.503], [8.934, 8.699, 5.489], [0.414, 1.16, 11.212], [0.926, 1.263, 23.223], [5.054, 4.886, 19.467], [3.52, 3.014, 22.138], [0.016, 8.296, 19.408], [8.769, 6.514, 22.114], [6.525, 4.933, 17.702], [2.404, 4.762, 21.842], [6.328, 6.469, 19.66], [7.649, 4.764, 21.83], [2.542, 2.883, 18.338], [4.891, 3.018, 23.611], [7.333, 10.008, 23.648], [6.185, 1.262, 23.234], [9.776, 3.158, 15.929], [3.521, 6.515, 22.135], [7.647, 3.104, 18.298], [8.767, 10.013, 22.114], [2.078, 3.011, 23.659], [6.807, 10.263, 16.508], [1.001, 6.576, 19.516], [3.837, 8.597, 17.912], [6.186, 4.763, 23.231], [10.135, 3.013, 23.59], [0.93, 4.761, 23.225], [9.004, 6.254, 16.325], [0.952, 8.904, 17.56], [4.069, 4.147, 17.717], [4.93, 1.27, 21.652], [4.931, 8.264, 21.651], [7.334, 6.514, 23.645], [2.076, 6.514, 23.651], [9.02, 6.602, 19.958], [7.65, 8.263, 21.827], [10.178, 1.267, 21.633], [6.802, 1.276, 18.509], [8.963, 2.776, 19.953], [10.178, 8.267, 21.635], [8.274, 8.568, 15.001], [3.621, 0.823, 12.634], [6.187, 8.261, 23.229], [7.917, 6.487, 18.22], [7.334, 3.015, 23.647], [0.93, 8.264, 23.222], [3.82, 6.471, 20.017], [3.519, 10.017, 22.134], [4.89, 10.017, 23.606], [6.642, 2.84, 16.338], [2.075, 10.014, 23.655], [2.523, 10.003, 18.29], [6.247, 3.248, 19.723], [5.144, 1.218, 19.593], [3.733, 10.042, 20.044], [10.136, 6.515, 23.589], [4.89, 6.515, 23.611], [1.089, 2.904, 19.814], [5.018, 8.133, 19.43], [10.491, 7.377, 13.927], [10.238, 7.989, 15.887], [3.827, 2.639, 14.67], [0.124, 4.828, 19.562], [8.767, 3.014, 22.115], [10.354, 1.238, 19.498], [2.402, 1.266, 21.84], [10.178, 4.762, 21.637], [6.192, 9.808, 19.738], [2.405, 8.267, 21.841], [4.928, 4.768, 21.652], [1.104, 10.078, 19.79], [10.134, 10.019, 23.588], [7.649, 1.263, 21.836], [8.507, 1.043, 14.649], [7.624, 9.9, 18.329], [3.775, 1.207, 18.062], [6.56, 8.062, 17.777], [9.025, 10.051, 19.956], [5.353, 4.202, 16.333], [8.877, 9.855, 13.846], [4.724, 5.221, 14.967], [9.058, 8.306, 17.932], [3.207, 4.456, 13.977], [1.094, 6.626, 16.285], [0.113, 4.925, 16.227], [9.109, 1.058, 17.773], [1.257, 4.599, 14.453], [10.126, 1.231, 16.031], [1.224, 4.325, 17.793], [0.629, 5.9, 13.179], [10.328, 4.798, 11.963], [6.216, 8.487, 15.568], [0.033, 10.025, 15.068], [3.735, 3.009, 20.019], [9.086, 4.663, 18.275], [1.223, 1.312, 17.603], [6.84, 1.254, 15.445]]}, "structure_after_r2SCAN": {"cell_angstrom": [10.5, 10.5, 29.0], "elements": "O O O O O Si Si O O O O O O O Si O O Si O O O Si Si Si Si O O Si O O O Si O Si O O O O O O O Si O O O Si O Si O O Si Si O O Si O Si O O Si Si O O O Si O Si O O Si O Si Hf Hf Hf Hf Hf O O O O Hf O O Hf O Hf Hf Hf O O O O Hf O Hf O O O O O O O O O O O O O O O Hf Hf O Hf O Hf O O O Hf O Hf O O O O Hf O Hf O Hf Hf Hf O O O O O O O O O Hf O O O Ga Ga O O Sn O Sn O O Sn O Ga O Sn O O O O Ga", "tags": "1110111100111110000111101000101100000110110110000100000100101100011000012121212121222121221112221112222122112112122122121111221111112122122122111111111111111111111111", "positions_angstrom": [[3.039, 8.769, 12.72], [2.393, 7.537, 10.483], [2.349, 4.513, 10.009], [6.349, 4.383, 5.823], [7.071, 8.826, 9.523], [3.249, 7.395, 11.86], [2.761, 3.106, 10.72], [4.824, 7.234, 11.538], [3.03, 7.819, 6.175], [0.044, 4.913, 8.554], [10.307, 0.32, 9.976], [7.916, 3.726, 12.133], [8.338, 9.424, 12.0], [5.773, 4.914, 11.455], [2.575, 10.184, 12.072], [4.617, 9.996, 6.344], [5.6, 1.878, 5.829], [1.66, 4.864, 8.61], [2.139, 3.711, 7.578], [2.622, 6.162, 12.745], [7.498, 7.042, 11.372], [6.443, 3.437, 11.568], [2.467, 8.822, 9.466], [7.954, 4.515, 6.087], [6.076, 6.394, 10.89], [3.749, 8.804, 8.524], [10.024, 2.492, 7.509], [2.183, 3.877, 5.957], [6.417, 2.754, 10.103], [4.959, 3.397, 7.903], [1.007, 0.036, 12.339], [9.372, 3.446, 11.511], [3.728, 3.622, 5.527], [8.817, 10.15, 6.223], [9.662, 0.844, 5.492], [1.021, 2.878, 5.361], [1.15, 9.013, 8.522], [5.705, 2.479, 12.623], [6.173, 6.436, 9.27], [2.187, 6.271, 8.015], [1.467, 2.16, 10.746], [4.614, 1.596, 13.427], [5.723, 0.973, 8.302], [9.542, 8.347, 9.929], [2.709, 10.077, 10.46], [6.803, 7.678, 8.374], [1.872, 5.429, 5.548], [10.202, 9.527, 9.006], [5.679, 7.827, 7.205], [5.336, 0.324, 14.058], [5.149, 3.364, 6.275], [10.038, 2.383, 5.881], [9.385, 9.998, 7.725], [8.171, 4.303, 7.703], [5.798, 0.552, 6.72], [3.884, 2.258, 9.92], [9.48, 3.697, 8.451], [8.848, 3.365, 5.341], [9.796, 1.978, 12.077], [4.233, 8.568, 7.01], [8.13, 8.435, 10.754], [9.17, 3.192, 9.92], [7.244, 10.468, 6.34], [8.555, 5.945, 5.571], [9.135, 7.288, 6.29], [3.328, 3.534, 12.149], [5.25, 2.325, 9.071], [8.223, 7.359, 7.649], [0.26, 7.228, 6.468], [1.817, 6.752, 6.503], [8.934, 8.699, 5.489], [0.366, 1.098, 11.263], [0.717, 0.442, 22.881], [4.915, 4.098, 19.166], [3.312, 2.192, 21.796], [-0.169, 7.495, 19.144], [8.56, 5.692, 21.772], [6.399, 4.136, 17.463], [2.195, 3.941, 21.5], [6.162, 5.744, 19.307], [7.44, 3.943, 21.488], [2.406, 2.125, 17.989], [4.683, 2.196, 23.269], [7.125, 9.186, 23.306], [5.977, 0.44, 22.892], [10.05, 2.473, 15.262], [3.313, 5.694, 21.793], [7.476, 2.298, 18.024], [8.558, 9.192, 21.772], [1.869, 2.19, 23.317], [6.419, 9.47, 16.166], [0.803, 5.787, 19.177], [3.714, 7.841, 17.504], [5.977, 3.942, 22.889], [9.927, 2.192, 23.248], [0.721, 3.939, 22.883], [8.994, 5.52, 16.005], [0.812, 8.06, 17.277], [3.942, 3.399, 17.401], [4.722, 0.448, 21.31], [4.722, 7.442, 21.309], [7.126, 5.692, 23.304], [1.868, 5.692, 23.309], [8.84, 5.738, 19.602], [7.441, 7.441, 21.485], [9.969, 0.445, 21.291], [6.587, 0.469, 18.12], [8.795, 2.015, 19.639], [9.97, 7.446, 21.293], [8.042, 7.823, 14.711], [3.417, 0.937, 12.581], [5.979, 7.439, 22.888], [7.793, 5.63, 17.886], [7.125, 2.193, 23.306], [0.721, 7.443, 22.88], [3.636, 5.654, 19.65], [3.31, 9.195, 21.792], [4.681, 9.195, 23.264], [6.577, 2.161, 16.048], [1.866, 9.192, 23.313], [2.395, 9.227, 17.941], [6.052, 2.403, 19.421], [4.957, 0.441, 19.26], [3.546, 9.216, 19.674], [9.928, 5.693, 23.247], [4.681, 5.694, 23.269], [0.914, 2.121, 19.442], [4.786, 7.31, 19.114], [10.372, 7.083, 13.669], [10.113, 7.314, 15.689], [4.021, 2.621, 14.615], [-0.066, 4.019, 19.237], [8.558, 2.193, 21.773], [10.193, 0.471, 19.207], [2.194, 0.444, 21.498], [9.97, 3.94, 21.295], [6.024, 8.952, 19.342], [2.196, 7.446, 21.499], [4.72, 3.947, 21.31], [0.917, 9.29, 19.423], [9.925, 9.198, 23.246], [7.441, 0.441, 21.494], [8.364, 0.334, 14.552], [7.452, 9.135, 18.016], [3.619, 0.431, 17.709], [6.406, 7.162, 17.292], [8.82, 9.278, 19.591], [5.22, 3.492, 16.01], [8.84, 9.206, 13.709], [4.854, 5.087, 14.969], [8.878, 7.546, 17.617], [3.33, 4.481, 13.841], [1.091, 6.011, 15.898], [0.1, 4.241, 15.885], [8.931, 0.438, 17.464], [1.354, 4.302, 14.144], [10.035, 0.61, 15.777], [1.12, 3.615, 17.462], [0.695, 5.69, 12.965], [10.382, 4.653, 11.759], [6.153, 7.639, 15.362], [-0.151, 9.33, 14.937], [3.555, 2.188, 19.664], [8.965, 3.82, 17.849], [1.081, 0.538, 17.252], [6.672, 0.544, 15.213]]}, "run_times": ["melt and quench of 2 cells with the learned potential PET-MAD, 64 runs (166 atoms): 2,485 to 5,979 s each on 4 vCPUs (AMD EPYC, Intel Xeon).", "r²SCAN relaxation, 128 runs (166 atoms): 150 to 1,558 s each on 16 vCPUs (AMD EPYC, Intel Xeon).", "HSE06 single point, 4 runs (166 atoms): 434 to 637 s each on 16 vCPUs (AMD EPYC)."]}